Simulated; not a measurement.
{"formula": "TlGe3TaO9", "space_group": "P-6c2", "property": "refractive index and optical absorption", "method": {"name": "r²SCAN by independent particles, moved to HSE06's gap, without excitons, local fields, phonons or spin–orbit coupling", "program": "dft", "known_error": "In our tests on 54 crystals with direct gaps over 1.2 eV, it missed the refractive index measured below the gap by 3% on average, while Abbe numbers were about a quarter too high, and absorption near the edge was often only half the measured."}, "notes": ["If p, d or f levels of Tl form a band edge, spin–orbit coupling mixes them, which can brighten a weak or forbidden transition, though not one that parity forbids, and can shrink the spread between polarisations.", "The onsets share the error of HSE06's gap. In our tests on 35 oxides of early transition metals to which it gave over 4 eV, HSE06's gap was always wider than the measured one, mostly an edge of absorption, by 1.0 eV on average.", "The remaining notes are on the crystal's structure and ground state.", "In a wide-gap oxide of Ti, V, Nb, Ta, Mo or W, the gap in r²SCAN is typically 0 to 15% below the measured edge of absorption, by our tests."], "caution": "Some of these results are doubtful; see the notes after them.", "structure": {"cell": {"a": 7.047, "c": 10.196}, "sites": [["Tl", "2a", 0, 0, 0], ["Ge", "6k", 0.4511, 0.0445, 0.25], ["Ta", "2c", "1/3", "2/3", 0], ["O", "6k", 0.4032, 0.2666, 0.25], ["O", "12l", 0.1063, 0.4333, 0.1102]], "relaxed_in": "r²SCAN", "starting_structure": "a measured one from the Crystallography Open Database"}, "values": {"refractive_index_at_long_wavelengths": 1.82, "electronic_permittivity": 3.31, "refractive_index_at_589_nm": 1.85, "refractive_index_at_589_nm_by_polarisation": {"across c": 1.85, "along c": 1.86}, "birefringence_at_long_wavelengths": 0.004, "birefringence_at_589_nm": 0.006, "abbe_number": 34, "onset_of_direct_absorption_at_1_per_μm_eV": 5.55, "onset_above_band_gap_eV": 0.21, "onset_of_direct_absorption_at_10_per_μm_eV": 5.72, "direct_absorption_at_589_nm_per_μm": 0, "efficiency_of_an_ideal_solar_cell_0.5_μm_thick_by_direct_absorption_percent": 0.0}, "ground_state": {"method": "r²SCAN", "program": "dft", "energy_above_hull_meV_per_atom": 15, "magnetic_order": "none"}, "notes_on_the_results": {"notes": ["Every transition is moved up by 0.92 eV, which makes the least direct gap 5.36 eV, as in HSE06. The band gap in HSE06 is 5.34 eV, and without phonons nothing is absorbed between the two.", "The transition across r²SCAN's least direct gap, at M, is forbidden or nearly so: its Kane energy 2|p|²/m is under 0.01 eV. The first transition at that point whose mean Kane energy is 1 eV or more lies 0.78 eV higher.", "Some polarisation reaches 1 per μm at 5.47 eV, and at 5.62 eV all of them do, a spread of 0.15 eV. By axis, it is first reached at 5.62 eV across c and 5.47 eV along c.", "Up to 12 eV, the mean ε₂, smoothed by 0.1 eV, has peaks of 4.6 at 6.5 eV, 5.1 at 7.2 eV and 3.8 at 8.1 eV.", "Spin–orbit coupling, which is left out, narrows the least direct gap by 0.08 eV, and may move the onsets by as much."]}, "run_times": {"this_property": ["HSE06 single point with band energies (28 atoms, 18 k-points, bands at 2 k-points): 32 s on 16 vCPUs (AMD EPYC).", "r²SCAN single point with independent-particle optics (28 atoms, 48 k-points, 223 bands, k·p interpolation between the k-points): 1.8 min on 4 vCPUs (AMD EPYC).", "r²SCAN single point with independent-particle optics (28 atoms, 48 k-points, 1 k-point for the optics, 61 empty bands): 37 s on 4 vCPUs (AMD EPYC).", "Together these used 18 vCPU-minutes."]}}